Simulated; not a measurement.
{"formula": "MgSn2Te3", "space_group": "Fddd", "property": "refractive index and optical absorption", "method": {"name": "r²SCAN+rVV10 by independent particles, moved to HSE06's gap, without excitons, local fields, phonons or spin–orbit coupling", "program": "dft", "known_error": "In our tests on 54 crystals with direct gaps over 1.2 eV, it missed the refractive index measured below the gap by 3% on average, while Abbe numbers were about a quarter too high, and absorption near the edge was often only half the measured."}, "notes": ["If p, d or f levels of Te form a band edge, spin–orbit coupling mixes them, which can brighten a weak or forbidden transition, though not one that parity forbids.", "Coordinates of k are in the reciprocal axes of the conventional cell.", "The remaining notes are on the crystal's structure and ground state.", "Without spin–orbit coupling, a narrow gap in r²SCAN+rVV10 of a compound of Sb, Te, Hg or Tl can be too wide as well as too narrow."], "caution": "Some of these results are doubtful; see the notes after them.", "values": {"refractive_index_at_long_wavelengths": 4.75, "electronic_permittivity": 22.6, "refractive_index_at_589_nm": 4.72, "refractive_index_at_589_nm_by_polarisation": {"along a": 5.04, "along b": 3.97, "along c": 5.09}, "birefringence_at_long_wavelengths": 0.153, "birefringence_at_589_nm": 1.119, "abbe_number": null, "onset_of_direct_absorption_at_1_per_μm_eV": 1.08, "onset_above_band_gap_eV": 0.38, "onset_of_direct_absorption_at_10_per_μm_eV": 1.38, "direct_absorption_at_589_nm_per_μm": 78, "efficiency_of_an_ideal_solar_cell_0.5_μm_thick_by_direct_absorption_percent": 17.6}, "structure": {"origin_choice": 2, "cell": {"a": 8.781, "b": 12.455, "c": 26.364}, "sites": [["Mg", "16g", 0.125, 0.125, 0.0416], ["Sn", "16g", 0.125, 0.125, 0.3751], ["Sn", "16g", 0.125, 0.125, 0.5424], ["Te", "16e", 0.3576, 0.125, 0.125], ["Te", "32h", 0.1172, 0.368, 0.2115]], "relaxed_in": "r²SCAN+rVV10", "starting_structure": "a calculated one from the Alexandria database"}, "ground_state": {"method": "r²SCAN+rVV10", "program": "dft", "energy_above_hull_meV_per_atom": 38, "magnetic_order": "none"}, "notes_on_the_results": {"notes": ["Every transition is moved up by 0.15 eV, which makes the least direct gap 0.84 eV, as in HSE06. The band gap in HSE06 is 0.70 eV, and without phonons nothing is absorbed between the two.", "The transition across r²SCAN+rVV10's least direct gap, at a point near k = (0.31, 0.5, 1), is weak: its Kane energy 2|p|²/m is 0.06 eV, as a mean over polarisations (0.00 along a, 0.00 along b and 0.17 along c). The first transition at that point whose mean Kane energy is 1 eV or more lies 0.63 eV higher.", "The polarisations' onsets lie close together: their spread, from where one reaches 1 per μm to where all do, is 0.02 eV.", "Up to 8 eV, the mean ε₂, smoothed by 0.1 eV, has peaks of 37 at 1.9 eV, 33 at 3.0 eV and 5.7 at 6.6 eV.", "Light of 589 nm lies above the direct gap, so the index there is the real part of a complex one, which we haven't tested and which can change fast with the wavelength. The mean index doesn't rise from 656 nm to 486, where it is 5.71 and 3.93, so it has no Abbe number.", "Sunlight (AM1.5G) offers 60.8 mA/cm² above the band gap of 0.70 eV, of which a film 500 nm thick on a mirror, with no reflection at its front, absorbs 46.3 by direct transitions. With only the radiative loss of a perfect absorber with that gap, a film's efficiency would be 17.6%.", "Spin–orbit coupling, which is left out, narrows the least direct gap by 0.06 eV, and may move the onsets by as much.", "The onsets share the error of HSE06's gap. In our tests on 27 semiconductors to which it gave under 1 eV, HSE06 missed the measured gap by 0.2 eV on average."]}, "run_times": {"this_property": ["HSE06 single point with band energies (24 atoms, 25 k-points, bands at 9 k-points): 2.1 min on 32 vCPUs (Intel Xeon).", "r²SCAN+rVV10 single point with independent-particle optics (24 atoms, 48 k-points, 24-point k-mesh for the optics, 298 bands, k·p interpolation between the k-points): 3.6 min on 16 vCPUs (Intel Xeon).", "r²SCAN+rVV10 single point with independent-particle optics (24 atoms, 48 k-points, 1 k-point for the optics, 38 empty bands): 53 s on 16 vCPUs (Intel Xeon).", "Together these used 2.3 vCPU-hours."]}}